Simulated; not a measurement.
{"formula": "PbOsO3", "space_group": "Fd-3m", "property": "magnetic ground state among collinear orders", "method": {"name": "r²SCAN", "program": "dft", "known_error": "On oxides and halides that come out as metals without a U in our tests, it told rightly whether a magnet has a net moment or is an antiferromagnet in 25 of 44, and gave moments to 32 of 38 that have no magnetic order. Its competing phases and elements may have used one too. Put on one zero, their energies agreed within 0.13 meV per atom in nine of ten, but about one magnetic run in fifty ended in another state."}, "notes": ["The moments are spins alone, and a site's is that within a sphere whose radius is about 0.4 of its atom's shortest bond. That holds only a third to three quarters of a 4d or 5d ion's spin.", "The values with spin–orbit coupling rest on a further run, with no atom moved and the spins started along c. All the others leave it out.", "Without a U, r²SCAN can turn an insulating oxide or halide with moments into a metal.", "The magnetic orders were compared without spin–orbit coupling, which is strong on Os, and can change which is lowest.", "r²SCAN can give a metal moments that are too large, or that the real one lacks, and can choose the wrong order."], "caution": "Some of these results are doubtful; see the notes after them.", "structure": {"origin_choice": 2, "cell": {"a": 10.342}, "sites": [["Pb", "16c", 0, 0, 0], ["Os", "16d", 0.5, 0.5, 0.5], ["O", "48f", 0.4308, 0.125, 0.125]], "relaxed_in": "r²SCAN", "starting_structure": "a calculated one from the Materials Project"}, "values": {"magnetic_order": "antiferromagnetic", "kind_of_order_is_decided_in_this_method": true, "net_moment_μB_per_formula_unit": 0.0, "site_moments_μB": {"Os": [0.81, -0.81], "O": [0.07, -0.07, 0.0]}, "with_spin_orbit": {"sizes_of_spin_moments_μB": {"Os": 0.74}}, "without_it_on_the_same_k_points": {"sizes_of_spin_moments_μB": {"Os": 0.82}}, "list_of_orders": [{"order": "spins opposed in 2/3 of the Os–Os pairs at 3.65 Å and 2/3 at 6.31 Å", "energy_meV_per_magnetic_atom": -74}, {"order": "the ground state's order (spins opposed in 2/3 of the Os–Os pairs at 3.65 Å and 1/3 at 6.31 Å)", "energy_meV_per_magnetic_atom": -69}, {"order": "spins opposed in half of the Os–Os pairs at 3.65 Å and half at 6.31 Å", "energy_meV_per_magnetic_atom": -51}, {"order": "spins opposed in 1/3 of the Os–Os pairs at 3.65 Å and 2/3 at 6.31 Å", "energy_meV_per_magnetic_atom": -15.2}, {"order": "no moments", "energy_meV_per_magnetic_atom": 0}]}, "ground_state": {"method": "r²SCAN", "program": "dft", "energy_above_hull_meV_per_atom": 71}, "notes_on_the_results": {"notes": ["By their coarse meshes of k-points, the list's energies can be several meV off.", "Spins are opposed in 2/3 of the Os–Os pairs at 3.66 Å.", "This is the lowest state found from seven collinear starts. The list's distances and energies, per Os, are from rougher runs with fewer k-points, on the structure relaxed from parallel spins. With the two compared states relaxed and with the full k-points, this state lies 93 meV per Os below the state without moments. The order that is lowest in the list ends 5.4 meV per Os above this one.", "In its magnetic order, a distortion shifts atoms by up to 0.06 Å, which is averaged out in the structure that is given. Before that averaging, Os has 6 O (2 at 1.94, 2 at 1.96 and 2 at 1.99 Å)."]}}